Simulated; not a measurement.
{"formula": "La3Au8Sn3", "space_group": "C2/m", "property": "plasma frequency and Fermi velocity", "method": {"name": "r²SCAN", "program": "The DFT code and BoltzTraP2 26.3.1", "known_error": "In our tests on 28 metals, its plasma frequencies missed the measured ones by 13% in the median and were mostly too high, most of all in the magnets Fe and FeSn, at 1.7 and 2.6 times the measured."}, "notes": ["BoltzTraP2 interpolated the bands from 4236 irreducible k-points. The sums over the Fermi surface are at 300 K, without spin–orbit coupling. The plasma frequency is Drude's, unscreened. All electrons are taken to have one mean free path λ, which isn't calculated. Correlations that make electrons heavier are left out."], "structure": {"cell": {"a": 16.814, "b": 4.781, "c": 9.496, "beta": 122.72}, "sites": [["La", "2a", 0, 0, 0], ["La", "4i", 0.3005, 0, 0.2813], ["Au", "4i", 0.1345, 0, 0.8558], ["Au", "4i", 0.1426, 0, 0.4265], ["Au", "4i", 0.3497, 0, 0.984], ["Au", "4i", 0.4966, 0, 0.6771], ["Sn", "2c", 0, 0, 0.5], ["Sn", "4i", 0.3347, 0, 0.6904]], "relaxed_in": "r²SCAN", "starting_structure": "a calculated one from the Alexandria database"}, "values": {"plasma_frequency_eV": 3.26, "rms_fermi_velocity_1e5_m_per_s": 4.97, "resistivity_times_mean_free_path_1e-16_ohm_m2": 24.5, "lowest_plasma_frequency_eV": 2.92, "highest_plasma_frequency_eV": 3.58, "resistivity_times_mean_free_path_along_best_axis_1e-16_ohm_m2": 20.3, "resistivity_times_mean_free_path_along_worst_axis_1e-16_ohm_m2": 31.0}, "ground_state": {"method": "r²SCAN", "program": "dft", "energy_above_hull_meV_per_atom": 11, "magnetic_order": "none"}, "notes_on_the_results": {"notes": ["The plasma frequency is 3.58 eV along b, 3.26 at 16° from c and 2.92 at 16° from the normal to the bc plane, with a root mean square of 3.26. On their own k-mesh, these sums have 0.38 states per eV and atom at the Fermi level.", "The resistivity times λ is 20.3 × 10⁻¹⁶ Ω m² along b, 24.4 at 11° from the normal to the ab plane and 31.0 at 11° from a, with a harmonic mean of 24.5."]}, "run_times": {"this_property": ["r²SCAN single point with band energies, 14 runs (14 atoms, 135 k-points): from 21 s (bands at 72 k-points) to 74 s (bands at 847 k-points) on 16 vCPUs, summing to 13 min.", "BoltzTraP2, band interpolation and Boltzmann transport, 4 runs (14 atoms): from 3 s (6 bands, 72 irreducible k-points) to 10 s (7 bands, 1,412 irreducible k-points) on 4 vCPUs (Intel Xeon), summing to 20 s.", "BoltzTraP2, band interpolation and Boltzmann transport (14 atoms, 7 bands, 4,236 irreducible k-points): 42 s on 32 vCPUs (Intel Xeon).", "Together these used 3.8 vCPU-hours."]}}